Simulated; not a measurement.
{"formula": "Y6AgGa5", "space_group": "Cmmm", "property": "relaxed structure and formation energy", "method": {"name": "r²SCAN", "program": "dft", "known_error": "On alloys and other crystals with few anions or none in our tests, it missed measured formation enthalpies by 0.05 eV per atom and volumes by 1.5% on average. Its competing phases and elements may have used any of our builds. Put on one zero, their energies agreed within 0.13 meV per atom in nine of ten, but about one magnetic run in fifty ended in another state."}, "notes": ["A learned potential took the relaxation's first steps, and DFT finished it. No distortion of lower symmetry was looked for, except any that an order of spins or orbitals brings, so the crystal may be unstable against one.", "The hull is built from a list of measured and predicted phases of these elements, in the same method. Most of those were relaxed by a learned potential and then loosely by DFT, which in a few left the potential's cell as it was.", "In our tests the cohesive energies of 22 transition metals missed by 0.4 eV per atom on average, and a compound carries its elements' errors in proportion.", "The states at the Fermi level are averaged over about 0.1 eV.", "A label such as Y1 counts that element's sites, in the structure's order.", "The formation energy is relative to hcp Y (ferromagnetic in r²SCAN, unlike the real metal; the moments lower that metal by about 40 meV per Y atom), fcc Ag and α-Ga.", "Our list of phases has no other structure of this formula, so none was compared."], "structure": {"cell": {"a": 5.065, "b": 15.225, "c": 7.147}, "sites": [["Y", "4k", 0, 0, 0.2532], ["Y", "8n", 0, 0.3317, 0.2506], ["Ag", "2b", 0.5, 0, 0], ["Ga", "2c", 0.5, 0, 0.5], ["Ga", "4i", 0, 0.1604, 0], ["Ga", "4j", 0, 0.1657, 0.5]], "relaxed_in": "r²SCAN", "before_relaxation": {"source": "a calculated one from the Alexandria database", "space_group": "Cmmm", "cell": {"a": 5.091, "b": 15.304, "c": 7.167}, "sites": [["Y", "4k", 0, 0, 0.2533], ["Y", "8n", 0, 0.3318, 0.2507], ["Ag", "2b", 0.5, 0, 0], ["Ga", "2c", 0.5, 0, 0.5], ["Ga", "4i", 0, 0.161, 0], ["Ga", "4j", 0, 0.1658, 0.5]]}}, "values": {"formation_energy_eV_per_atom": -0.606, "energy_above_hull_meV_per_atom": 85, "cohesive_energy_eV_per_atom": 4.09, "band_gap_eV": 0.0, "states_at_fermi_level_per_eV_per_atom": 0.45, "unenhanced_sommerfeld_coefficient_mJ_per_K2_per_mol_of_atoms": 1.06, "density_g_per_cm3": 5.97, "volume_Å3_per_atom": 22.96, "magnetic_order": "none", "dimensions_of_bonding": 3, "is_polar": false, "nearest_neighbours_Å": {"Y–Ga": 3.04, "Y–Ag": 3.11}, "neighbours": {"Y1": "6 Ga (2 at 3.04, 2 at 3.08 and 2 at 3.09 Å), 2 Ag at 3.11 Å and 6 Y (1 at 3.53, 4 at 3.60 and 1 at 3.62 Å)", "Y2": "7 Ga at 3.09 to 3.16 Å, 1 Ag at 3.13 Å and 6 Y at 3.55 to 3.60 Å", "Ag": "8 Y (4 at 3.11 and 4 at 3.13 Å) and 6 Ga (4 at 3.52 and 2 at 3.57 Å)", "Ga1": "8 Y (4 at 3.09 and 4 at 3.12 Å)", "Ga2": "8 Y (2 at 3.04, 4 at 3.10 and 2 at 3.16 Å) and 2 Ag at 3.52 Å", "Ga3": "8 Y (2 at 3.08, 2 at 3.09 and 4 at 3.10 Å) [cube]"}, "shortest_distances_of_other_pairs_Å": {"Ga–Ga": 3.57}, "lowest_mixture_of_other_formulas": [{"formula": "YGa", "space_group": "Cmcm", "share_of_atoms": 0.833, "formation_energy_eV_per_atom": -0.764, "structure_is_from": "the Materials Project"}, {"formula": "YAg", "space_group": "Pm-3m", "share_of_atoms": 0.167, "formation_energy_eV_per_atom": -0.323, "structure_is_from": "the Materials Project"}], "energy_above_that_mixture_meV_per_atom": 85}, "notes_on_the_results": {"notes": ["No lower state came from starting with parallel or opposed spins."]}, "run_times": {"relaxation_and_ground_state": ["The learned potential PET-MAD, first guess at the structure, which DFT may not use (12 atoms): 16 s on 4 vCPUs (AMD EPYC).", "r²SCAN single point, 8 runs (12 atoms): from 10 s (144 k-points, light settings) to 29 s (144 k-points, spin-polarised, light settings) on 4 vCPUs (AMD EPYC), summing to 2.5 min.", "r²SCAN single point, 4 runs (12 atoms): from 12 s (320 k-points) to 29 s (144 k-points, spin-polarised, light settings) on 16 vCPUs (Intel Xeon), summing to 83 s.", "r²SCAN relaxation (12 atoms, 144 k-points, 4 steps): 11 s on 16 vCPUs (Intel Xeon).", "r²SCAN single point with band energies (12 atoms, 160 k-points, bands at 152 k-points): 17 s on 16 vCPUs (Intel Xeon).", "Together these used 41 vCPU-minutes."]}}